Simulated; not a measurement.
{"formula": "CuPtPS2", "space_group": "Cmc2_1", "property": "lattice thermal conductivity", "of": {"temperature_K": 600}, "method": {"name": "the phonons' Boltzmann equation with three-phonon, four-phonon and isotope scattering, and wave-like tunnelling between branches, on forces from r²SCAN", "program": "The DFT code, phono3py 4.13 and FourPhonon 1.3, with our own scripts for the force constants", "known_error": "In our test of r²SCAN near 300 K on 44 crystals that are bonded in three dimensions, it lay typically 13% above single crystals' measured values and 50% above polycrystals', and one in ten was off by a factor of 2."}, "notes": ["The crystal is taken as perfectly ordered, and any mixing of its elements on one kind of site, as in a solid solution, would usually lower the conductivity, and greatly if their masses differ widely.", "The conductivity is a mean over directions, for the perfect lattice as it is at 0 K, whether or not that survives to this temperature.", "The force constants were fitted to the forces in 142 randomly displaced supercells, without the long-range forces of Born charges, for which the crystal's gap in r²SCAN is too narrow.", "The strongest bonds set the cubic forces' share, which says little of a loosely held atom.", "The carriers' medians are weighted by the heat that each mode carries, and that of the free path needn't be the product of the other two. These medians follow whichever modes still carry the heat, so more scattering can raise them.", "The carriers' speed along a direction is only its part that way, and the figures that name no direction are of the mean.", "Branches are counted from the lowest at each wavevector.", "The phonons' mesh has 990 wavevectors, and a listed mode's share of the heat is that of all its equivalent wavevectors together. The modes nearest Γ also stand for the longer waves that the mesh misses, so their shares, and those of the lowest frequencies, depend on the mesh. The four-phonon rates are sampled at random, so the lifetime and share of a mode that is scattered mostly that way can be far off.", "Tunnelling between branches is in the conductivity, and is left out of the shares of the heat and of the medians.", "An element's sites are numbered in the order in which the structure lists them.", "Wavevectors q are in the reciprocal axes of the conventional cell. After ≡ comes the shortest equivalent one.", "The values leave out spin–orbit coupling.", "The remaining notes are on the crystal's structure and ground state.", "r²SCAN puts Cu's and Ag's filled d levels too high, so such a compound's gap is typically 0.6 to 1.1 eV too narrow, and can close."], "structure": {"cell": {"a": 3.684, "b": 15.705, "c": 5.734}, "sites": [["Cu", "4a", 0, 0.0501, 0], ["Pt", "4a", 0, 0.3177, 0.017], ["P", "4a", 0, 0.2685, 0.4093], ["S", "4a", 0, 0.0846, 0.621], ["S", "4a", 0, 0.3784, 0.628]], "relaxed_in": "r²SCAN", "starting_structure": "a calculated one, made by putting other elements into a structure from the Materials Project or the Crystallography Open Database and relaxing it with the learned potential PET-OMat"}, "values": {"conductivity_W_per_m_K": 6.8, "conductivity_by_axis_W_per_m_K": {"a": 9.9, "b": 3.2, "c": 7.2}, "isotopically_pure_conductivity_W_per_m_K": 6.8, "conductivity_in_100_nm_grains_W_per_m_K": 3.8, "conductivity_by_axis_within_one_100_nm_grain_W_per_m_K": {"a": 5.7, "b": 1.6, "c": 4.2}, "frequency_below_which_heat_is_carried_in_100_nm_grains_cm-1": {"50%": 70, "90%": 137}, "percent_of_heat_by_the_lowest_three_branches_in_100_nm_grains": 71, "lattice_thermal_diffusivity_mm2_per_s": 2.8, "isochoric_heat_capacity_MJ_per_m3_K": 2.41, "heat_carriers": {"median_free_path_nm": 60, "median_speed_km_per_s": 2.7, "median_lifetime_ps": 19, "percent_of_heat_capacity_that_carries_half_the_heat": 0.64}, "heat_carriers_along_the_best_direction": {"median_speed_km_per_s": 2.4, "median_lifetime_ps": 18, "percent_of_heat_capacity_that_carries_half_the_heat": 0.45}, "heat_carriers_along_the_worst_direction": {"median_speed_km_per_s": 2.0, "median_lifetime_ps": 28, "percent_of_heat_capacity_that_carries_half_the_heat": 0.1}, "frequency_below_which_heat_is_carried_cm-1": {"50%": 52, "90%": 110}, "percent_of_heat_by_frequency_cm-1": {"0 to 20": 14, "20 to 40": 23, "40 to 60": 22, "60 to 80": 18, "80 to 100": 9, "100 to 120": 6, "120 to 140": 3, "140 to 160": 1, "over 160": 4}, "percent_of_heat_by_branch": {"1": 26, "2": 33, "3": 24, "4": 5, "5": 1, "6": 1, "7 to 30": 9}, "modes_that_carry_the_most_heat": [{"branch": 2, "at": "q = (1/15, 0, 0)", "equivalent_wavevectors": 2, "frequency_cm-1": 18, "speed_km_per_s": 2.9, "lifetime_ps": 450, "percent_of_heat": 5.2}, {"branch": 2, "at": "q = (0, 0, 1/11)", "equivalent_wavevectors": 2, "frequency_cm-1": 15, "speed_km_per_s": 2.8, "lifetime_ps": 450, "percent_of_heat": 4.0}, {"branch": 3, "at": "q = (1/15, 0, 1/11)", "equivalent_wavevectors": 4, "frequency_cm-1": 43, "speed_km_per_s": 5.2, "lifetime_ps": 43, "percent_of_heat": 2.7}, {"branch": 1, "at": "q = (1/15, 0, 0)", "equivalent_wavevectors": 2, "frequency_cm-1": 17, "speed_km_per_s": 2.9, "lifetime_ps": 220, "percent_of_heat": 2.7}, {"branch": 3, "at": "q = (1/15, 0, 0)", "equivalent_wavevectors": 2, "frequency_cm-1": 33, "speed_km_per_s": 5.3, "lifetime_ps": 66, "percent_of_heat": 2.6}, {"branch": 3, "at": "q = (1/15, 1/3, 1/11)", "equivalent_wavevectors": 8, "frequency_cm-1": 53, "speed_km_per_s": 4.3, "lifetime_ps": 23, "percent_of_heat": 2.0}, {"branch": 1, "at": "q = (0, 1/3, 1/11)", "equivalent_wavevectors": 4, "frequency_cm-1": 24, "speed_km_per_s": 2.6, "lifetime_ps": 110, "percent_of_heat": 1.9}, {"branch": 2, "at": "q = (0, 1/3, 0)", "equivalent_wavevectors": 2, "frequency_cm-1": 20, "speed_km_per_s": 2.6, "lifetime_ps": 160, "percent_of_heat": 1.8}], "heat_capacity_weighted_anharmonic_linewidth_percent_of_frequency": 1.8, "cubic_forces_at_classical_thermal_displacements_percent_of_harmonic": 20, "four_phonon_percent_of_heat_carrying_phonons_scattering": 18, "tunnelling_percent_of_conductivity": 2}, "ground_state": {"method": "r²SCAN", "program": "dft", "energy_above_hull_meV_per_atom": 0, "magnetic_order": "none"}, "notes_on_the_results": {"notes": ["The conductivity would be 27% higher without four-phonon scattering, and 2% lower in the relaxation-time approximation.", "Our own correction for the longest sound waves, which phono3py's mesh samples poorly, gives 14% of the conductivity.", "The grains' walls are taken to scatter every phonon. The conductivity in grains includes 0.13 W/(m K) of tunnelling, which was calculated again with the walls' scattering added to the modes' widths. The values by axis within one grain include tunnelling.", "By the fitted force constants, the lowest optical mode at Γ is 87 cm⁻¹, moving the atoms mostly along a, with 80% of its kinetic energy on Cu and 17% on S (17% on S2); and the lowest mode of the waves that double the cell, at the zone-boundary point q = (1, 0, 0) ≡ (0, 1, 0), is 31 cm⁻¹, moving the atoms mostly along c, with 58% of its kinetic energy on Pt, 17% on Cu and 15% on S. Under 40 cm⁻¹ the fit can be off by tens of cm⁻¹, and can hide a weak instability. A mode can be low because its atoms are heavy, so these shares needn't show which atom is held most loosely.", "A separate calculation of its harmonic spectrum, by frozen waves, found no imaginary mode at its own wavevectors."]}, "run_times": {"this_property": ["Drawing of randomly displaced supercells: 1 s on 4 vCPUs (AMD EPYC).", "r²SCAN single point, 146 runs: from 10 s (40 atoms, 24 k-points) to 55 s (50 atoms, 4×4×4 k-mesh) on 16 vCPUs (AMD EPYC), summing to 51 min.", "phono3py and FourPhonon, phonon Boltzmann transport with three-phonon scattering and randomly sampled four-phonon processes, after a fit of force constants to given forces (10 atoms, 990 three-phonon q-points): 4.7 min on 16 vCPUs (AMD EPYC).", "Together these used 15 vCPU-hours."]}}